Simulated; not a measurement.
{"material": "amorphous C₈₁H₁₉ at 2.482 g/cm³", "nominal_atomic_percent": {"C": 81.0, "H": 19.0}, "how_its_cells_were_made": "Learned potentials (NEPs) cooled 6 melts of about 116 atoms (starting temperature 4000 K) at 35 to 140 K/ps, at the stated density. Of several coolings of each, the amorphous one of lowest energy was annealed by the learned potential PET-MAD. The amorphous ones were 6 from NEP89. VASP, in r²SCAN+rVV10 without spin, then relaxed each glass's atoms at 0 K. Springs hindered gas molecules from forming while it was hot. The density is an input. So fast a quench leaves far more dangling bonds than a real film has, and the composition may really crystallise or unmix.", "cell": "Number 6 of 6. One cell's values scatter about the glass's.", "atoms_in_the_cell": {"C": 94, "H": 22}, "structure": {"method": "A learned potential's quench, last relaxed in r²SCAN+rVV10 by our DFT code.", "cubic_cell_side_angstrom": 9.166, "positions_angstrom": {"C": [[0.87, 1.72, 5.22], [7.36, 1.25, 4.76], [8.12, 0.92, 2.58], [1.38, 7.54, 1.57], [8.92, 8.31, 8.24], [8.07, 2.06, 3.73], [8.49, 3.57, 7.7], [0.17, 0.71, 6.02], [8.01, 0.33, 5.53], [2.26, 9.03, 6.9], [0.21, 2.58, 4.19], [3.59, 3.7, 2.78], [0.28, 4.0, 4.56], [1.54, 8.08, 4.74], [7.0, 3.2, 7.49], [6.47, 2.81, 0.65], [1.35, 9.06, 3.55], [0.43, 3.29, 8.49], [4.02, 1.34, 1.94], [5.04, 0.45, 1.2], [5.11, 6.78, 1.0], [2.66, 1.94, 8.68], [9.0, 6.26, 5.23], [3.22, 2.06, 7.24], [4.77, 5.08, 5.3], [3.07, 7.84, 4.62], [6.76, 0.94, 8.24], [6.48, 5.34, 3.19], [0.65, 9.08, 8.81], [1.84, 1.17, 4.18], [5.41, 7.87, 7.81], [2.01, 8.87, 8.33], [4.32, 5.74, 1.36], [7.87, 6.44, 8.74], [1.91, 6.11, 1.48], [1.25, 6.69, 7.46], [7.1, 1.53, 0.37], [3.08, 3.04, 0.42], [2.91, 0.51, 0.0], [8.55, 5.98, 0.69], [0.9, 5.4, 7.59], [3.19, 7.53, 3.12], [4.14, 8.93, 0.33], [3.07, 5.71, 0.52], [6.24, 0.69, 4.09], [0.95, 6.73, 4.54], [3.03, 0.99, 6.41], [8.3, 7.07, 6.28], [6.03, 7.46, 1.83], [4.46, 3.76, 5.67], [0.02, 7.7, 2.16], [3.45, 6.66, 8.51], [6.06, 8.04, 5.56], [6.99, 6.71, 2.69], [6.49, 1.83, 7.27], [1.05, 2.1, 8.97], [3.99, 5.21, 2.74], [9.07, 8.89, 3.06], [5.95, 8.83, 1.91], [3.46, 4.42, 7.71], [3.74, 3.37, 6.84], [4.54, 7.55, 8.98], [3.2, 1.08, 4.89], [7.42, 8.21, 5.8], [2.19, 3.53, 3.28], [5.32, 8.96, 4.79], [1.07, 8.66, 6.11], [0.28, 7.68, 6.97], [8.25, 1.22, 1.13], [3.01, 0.27, 1.47], [2.71, 6.11, 2.88], [2.71, 4.36, 9.0], [5.31, 7.3, 6.57], [8.75, 4.86, 7.01], [6.7, 0.42, 2.85], [0.33, 1.07, 0.37], [1.38, 4.49, 3.85], [7.78, 5.98, 7.31], [5.09, 5.54, 3.84], [3.66, 2.77, 1.59], [1.23, 4.53, 8.74], [3.91, 5.67, 7.48], [6.38, 3.67, 8.8], [7.6, 7.91, 8.66], [6.58, 8.66, 8.19], [1.73, 5.81, 3.88], [4.62, 6.04, 6.36], [0.66, 5.16, 0.9], [2.27, 8.48, 2.38], [2.34, 7.45, 7.95], [8.88, 4.87, 5.48], [1.42, 2.32, 3.25], [8.27, 6.77, 1.91], [3.95, 9.0, 4.75]], "H": [[3.34, 6.98, 5.22], [7.44, 2.85, 3.33], [0.46, 4.35, 1.61], [6.77, 5.68, 7.07], [4.29, 3.26, 3.48], [8.51, 8.53, 3.91], [4.24, 1.27, 2.99], [6.18, 3.04, 1.66], [0.02, 1.1, 7.03], [1.17, 1.99, 2.24], [7.2, 4.95, 3.9], [5.96, 4.65, 8.89], [1.41, 2.4, 5.87], [4.87, 3.0, 5.03], [4.2, 7.67, 2.81], [5.87, 1.6, 6.43], [3.77, 1.96, 4.67], [6.68, 3.82, 6.66], [5.05, 6.62, 3.96], [6.43, 4.64, 2.36], [1.32, 7.84, 0.56], [7.16, 7.3, 3.59]]}}, "density": {"method": "It's an input.", "g_per_cm3": 2.48}, "pressure": {"method": "The static pressure at that density, in r²SCAN+rVV10 by our DFT code.", "known_error": "It was within 1.5 GPa of VASP's in 19 films. It depends on the quench, and isn't a prediction of a deposited film's stress.", "caution": "Some of these results are doubtful; see the notes after them.", "gpa": 11.5, "notes_on_the_results": {"caution": ["At this density the quenched network is strongly compressed, so the values below aren't those of a film that is free of stress."]}}, "thermal_conductivity": {"method": "Calculated by the harmonic theory of Allen and Feldman, in r²SCAN+rVV10 without spin, by our plane-wave PAW DFT code. That relaxed the cell's atoms again at its volume, to 0.003 eV/Å, and found its force constants by perturbation theory, at 500 eV and the k-point (¼, ¼, ¼). They were interpolated to 4×4×4 wavevectors. The long-ranged forces of the Born charges are left out in this cell, where the filled and empty levels at that k-point, which may be a defect's, lie within 0.5 eV, and the levels there are smeared by 0.05 eV. A mode's diffusivity sums its couplings to the others by the heat flux, and we gave that sum's delta function a Gaussian's standard deviation of 2.9 meV, which is four spacings of the lower half of the modes. The modes have Bose–Einstein statistics, and the structure is frozen at every temperature. Anharmonicity, the long free paths of sound waves, any electrons' heat and a film's interfaces are left out.", "known_error": "It failed its check, and can read far too low. For 17 films of silicon nitride, silicon and carbon at room temperature, it gave a median 0.7 of the measured value, and 0.4 to 1.0 for eight in ten. It told them apart no better than one constant does. Hydrogenated silicon came out at a third of the measured value, and a bulk diamond-like carbon at under a tenth. Three carbon films read 0.8 to 1.5 at room temperature, and 0.4 to 0.9 at 100 K.", "cautions": ["Some of these results are doubtful; see the notes after them."], "at_300_k_w_per_m_k": 1.53, "along_x_y_and_z_at_300_k_w_per_m_k": [1.44, 1.8, 1.36], "by_temperature_w_per_m_k": {"100 K": 0.378, "150 K": 0.684, "200 K": 0.997, "250 K": 1.28, "300 K": 1.53, "400 K": 1.91, "500 K": 2.17, "600 K": 2.35}, "notes_on_the_results": {"cautions": ["In this cell, some interpolated modes away from Γ are imaginary, and are left out.", "In this cell, halving or doubling the Gaussian changes the value at 100 K by 29%."]}}, "run_times": ["r²SCAN+rVV10 relaxation, perturbation theory and Allen–Feldman sums in our DFT code (116 atoms): 419 s on 16 vCPUs (AMD EPYC)."]}